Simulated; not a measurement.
{"formula": "CuI", "space_group": "F-43m", "property": "the optical frequencies, with the atoms that move in each", "method": {"name": "lattice dynamics at Γ, starting from the crystal as relaxed in PBE0", "program": "our DFT code", "run_in": "PBE0", "as_run": ["Our DFT code calculated the vibrations at Γ by perturbation theory in PBE0, for the relaxed crystal."], "in_general": "The harmonic frequencies at the zone centre of the primitive cell are calculated in the ground state's own method and magnetic order, for a metal or an insulator. They leave out the longitudinal shift, anharmonicity and the rest of the zone, so they can't show that a crystal is stable. Against 15 or more crystals' measurements, r²SCAN's and HSE06's highest frequency was typically 2 or 3% off, more if soft. Our DFT code gives the force constants, or VASP the forces on displaced atoms, from which our own scripts take them. The scripts impose the crystal's symmetry and the acoustic sum rule, and find the modes."}, "notes": ["Our DFT code calculated the vibrations at Γ by perturbation theory in PBE0, for the relaxed crystal."], "structure": {"cell": {"a": 6.09}, "sites": [["Cu", "4a", 0, 0, 0], ["I", "4c", 0.25, 0.25, 0.25]], "relaxed_in": "PBE0", "starting_structure": "a measured one from the Crystallography Open Database"}, "values": {"lowest_optical_vibration_at_Γ_in_cm⁻¹": 123, "highest_vibration_at_Γ_without_the_longitudinal_shift_in_cm⁻¹": 123}, "notes_on_the_results": {"notes": ["Optical vibrations at Γ in cm⁻¹: 123 (×3). Its kinetic energy is 67% Cu and 33% I. In a polar crystal these are the transverse frequencies.", "Each element's frequency in cm⁻¹, if one of its atoms moved in every primitive cell, all in step, with the other atoms held, as a root mean square over sites and directions: Cu 100 and I 71. The root mean square of all the frequencies at Γ, with the three acoustic ones as zero, is 87 cm⁻¹."]}, "run_times": {"this_calculation": ["Our DFT code, PBE0 DFPT Γ-point phonons with their ground state (2 atoms, 7×7×7 k-mesh): 72 s on 16 vCPUs (Intel Xeon)."]}}